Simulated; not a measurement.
{"formula": "Rb2NaNpSe4", "space_group": "P2/m", "property": "band gap", "method": {"name": "HSE06, without phonons or spin–orbit coupling", "program": "dft", "known_error": "We have no test on such magnets, and in our tests on four magnetic dioxides of actinides HSE06 missed the measured gap by 0.3 eV on average."}, "notes": ["Whether the gap is direct is judged in the zone of the magnetic cell, which is twice as large as the crystal's primitive cell and folds its bands.", "Spin–orbit coupling, which is left out, splits a partly filled f shell, and may change this gap markedly.", "The remaining notes are on the crystal's structure and ground state.", "A partly filled 5f shell has several states in r²SCAN, and a calculation can end in one that is up to 0.1 eV per atom above the lowest, with another gap and another ranking of the magnetic orders.", "The ground state's moments on neptunium are the spins alone, without the orbital moments that spin–orbit coupling brings. The real moments on neptunium, and their order, may be quite different, or they may vanish.", "r²SCAN puts the filled 5f levels of neptunium too high and the empty ones too low, so the real gap may be much wider than r²SCAN's.", "r²SCAN+rVV10 can choose the wrong magnetic order, or give one to a crystal that really has none."], "structure": {"cell": {"a": 7.315, "b": 4.293, "c": 8.172, "beta": 107.29}, "sites": [["Rb", "1a", 0, 0, 0], ["Rb", "1e", 0.5, 0.5, 0], ["Na", "1f", 0, 0.5, 0.5], ["Np", "1g", 0.5, 0, 0.5], ["Se", "2m", 0.2649, 0, 0.694], ["Se", "2n", 0.2852, 0.5, 0.3045]], "relaxed_in": "r²SCAN+rVV10", "starting_structure": "a calculated one from the Alexandria database"}, "values": {"band_gap_eV": 0.87, "gap_type": "indirect", "least_direct_gap_eV": 0.99, "band_gap_with_spin_orbit_eV": null}, "ground_state": {"method": "r²SCAN+rVV10", "program": "dft", "energy_above_hull_meV_per_atom": 77, "band_gap_eV": 0.65, "band_gap_with_spin_orbit_eV": 0.55, "magnetic_order": "antiferromagnetic"}, "notes_on_the_results": {"notes": ["HSE06 with spin–orbit coupling isn't set up here for magnets. The change that the coupling makes in r²SCAN+rVV10 would leave a gap of 0.77 eV, but what it does to this partly filled shell there needn't hold in HSE06."]}, "run_times": {"this_property": ["HSE06 single point with band energies, 2 runs (16 atoms, 18 k-points, bands at 9 k-points, spin-polarised): 19 to 30 min each on 16 vCPUs (Intel Xeon).", "PBEsol+U single point, 6 runs (16 atoms, 6 k-points, spin-polarised): 12 to 39 s each on 4 vCPUs, summing to 2.0 min.", "PBEsol+U search for the lowest filling of the orbitals (16 atoms, 6 k-points, spin-polarised, light settings): 2.1 min on 4 vCPUs (Intel Xeon).", "Together these used 13 vCPU-hours."]}}